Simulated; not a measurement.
{"formula": "Ni5GaSi", "space_group": "P4/mmm", "property": "magnetic ground state among collinear orders", "method": {"name": "r²SCAN", "program": "dft", "known_error": "On metals of V to Ni other than oxides and halides in our tests, it told rightly whether a magnet has a net moment or is an antiferromagnet in 82 of 96, made strong magnets' net moments 14% too large on average, and gave moments to 13 of 22 that have no magnetic order. Its competing phases and elements may have used any of our builds. Put on one zero, their energies agreed within 0.13 meV per atom in nine of ten, but about one magnetic run in fifty ended in another state."}, "notes": ["The moments are spins alone, and a site's is that within a sphere whose radius is about 0.4 of its atom's shortest bond.", "A label such as Ni1 counts that element's sites, in the structure's order."], "caution": "Some of these results are doubtful; see the notes after them.", "values": {"magnetic_order": "ferromagnetic", "kind_of_order_is_decided_in_this_method": false, "net_moment_μB_per_formula_unit": 0.28, "magnetisation_T": 0.04, "site_moments_μB": {"Ni1": 0.07, "Ni2": 0.07}, "spin_polarisation_at_fermi_level_percent": -48, "list_of_orders": [{"order": "parallel spins", "energy_meV_per_magnetic_atom": -1.7}, {"order": "no moments", "energy_meV_per_magnetic_atom": 0}]}, "structure": {"cell": {"a": 3.627, "c": 6.127}, "sites": [["Ni", "1a", 0, 0, 0], ["Ni", "4i", 0, 0.5, 0.28], ["Ga", "1c", 0.5, 0.5, 0], ["Si", "1b", 0, 0, 0.5]], "relaxed_in": "r²SCAN", "starting_structure": "a calculated one from the Alexandria database"}, "ground_state": {"method": "r²SCAN", "program": "dft", "energy_above_hull_meV_per_atom": 72}, "notes_on_the_results": {"notes": ["By their coarse meshes of k-points, the list's energies can be several meV off.", "The polarisation is averaged over about 0.1 eV, and is negative since it favours the minority spin.", "The magnetic order is undecided, since the lowest states are too close to rank with confidence. The values are for one of them. DFT often gives a metal weak moments that the real one lacks, so this one's may not be real.", "No state is clearly lower than this one, of those found from eight collinear starts. The list's distances and energies, per Ni, are from rougher runs with fewer k-points, on the structure relaxed from parallel spins. With the full k-points, and relaxed only where that promised a gain, the best other state lies 0.6 meV per Ni higher. One rougher run, whose opposed spins are slight within the atomic spheres, ended 1.4 meV per Ni above parallel spins, and isn't counted among the other states."]}}